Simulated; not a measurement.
{"formula": "C10H8Cl2MnN2", "space_group": "Pban", "property": "magnetic ground state among collinear orders", "method": {"name": "r²SCAN+rVV10", "program": "dft", "known_error": "On insulators without a U in our tests, it told rightly whether a magnet has a net moment or is an antiferromagnet in 124 of 135, missed measured ordered moments by 0.4 μB on average, and gave an order to 9 of 22 that really have none. Its competing phases and elements may have used one too. Put on one zero, their energies agreed within 0.13 meV per atom in nine of ten, but about one magnetic run in fifty ended in another state."}, "notes": ["The moments are spins alone, and a site's is that within a sphere whose radius is about 0.4 of its atom's shortest bond.", "Without a U, the gap in r²SCAN+rVV10 of a compound with moments on an open d shell can be several times too narrow."], "caution": "Some of these results are doubtful; see the notes after them.", "values": {"magnetic_order": "antiferromagnetic", "kind_of_order_is_decided_in_this_method": true, "net_moment_μB_per_formula_unit": 0.0, "site_moments_μB": {"Mn": [4.24, -4.24]}, "list_of_orders": [{"order": "the ground state's order (spins opposed in all of the Mn–Mn pairs at 3.63 Å and none at 8.29 Å)", "energy_meV_per_magnetic_atom": -5.2}, {"order": "spins opposed in all of the Mn–Mn pairs at 3.63 Å and half at 8.29 Å", "energy_meV_per_magnetic_atom": -5.1}, {"order": "spins opposed in all of the Mn–Mn pairs at 3.63 Å and all at 8.29 Å", "energy_meV_per_magnetic_atom": -5.1}, {"order": "spins opposed in none of the Mn–Mn pairs at 3.63 Å and half at 8.29 Å", "energy_meV_per_magnetic_atom": -0.3}, {"order": "parallel spins", "energy_meV_per_magnetic_atom": 0}]}, "structure": {"origin_choice": 2, "cell": {"a": 11.564, "b": 11.894, "c": 3.632}, "sites": [["N", "4g", 0.0557, 0.25, 0], ["H", "8m", 0.0468, 0.0844, 0.1616], ["H", "8m", 0.1671, 0.576, 0.1669], ["Mn", "2a", 0.25, 0.25, 0], ["C", "4g", 0.6864, 0.25, 0], ["C", "8m", 0.0043, 0.6573, 0.0869], ["C", "8m", 0.1238, 0.6533, 0.0887], ["Cl", "4j", 0.25, 0.1013, 0.5]], "relaxed_in": "r²SCAN+rVV10", "starting_structure": "a measured one from the Crystallography Open Database"}, "ground_state": {"method": "r²SCAN+rVV10", "program": "dft", "energy_above_hull_meV_per_atom": 186}, "notes_on_the_results": {"notes": ["By their coarse meshes of k-points, the list's energies can be several meV off.", "Spins are opposed in all of the Mn–Mn pairs at 3.63 Å. The spins form alternating (001) layers, 3.6 Å apart.", "This is the lowest state found from six collinear starts. The list's distances and energies, per Mn, are from rougher runs with fewer k-points, on the structure relaxed from parallel spins. With the two compared states relaxed and with the full k-points, this state lies 5.2 meV per Mn below parallel spins. The list leaves out further states, from −0.2 up."]}}